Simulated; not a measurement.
{"formula": "In6Br5Cl", "space_group": "Immm", "property": "band gap", "method": {"name": "HSE06, without phonons or spin–orbit coupling, but for the values that name the coupling", "program": "dft", "known_error": "In our tests on 31 oxides and halides of Zn, Cd, Ga, In, Ge, Sn or Sb, HSE06's gap was nearly always narrower than the measured one, by 0.55 eV on average."}, "notes": ["Coordinates of k are in the reciprocal axes of the conventional cell."], "values": {"band_gap_eV": 1.43, "gap_type": "direct", "valence_top_at": "zone-boundary point k = (0, 0, 1)", "conduction_bottom_at": "zone-boundary point k = (0, 0, 1)", "least_direct_gap_eV": 1.43, "band_gap_with_spin_orbit_eV": 1.33}, "structure": {"cell": {"a": 5.52, "b": 7.796, "c": 16.534}, "sites": [["In", "4g", 0, 0.2571, 0], ["In", "8l", 0, 0.246, 0.3363], ["Br", "2b", 0, 0.5, 0.5], ["Br", "4i", 0, 0, 0.1652], ["Br", "4j", 0.5, 0, 0.3317], ["Cl", "2c", 0.5, 0.5, 0]], "relaxed_in": "r²SCAN+rVV10", "starting_structure": "a calculated one from the Alexandria database"}, "ground_state": {"method": "r²SCAN+rVV10", "program": "dft", "energy_above_hull_meV_per_atom": 52, "band_gap_eV": 1.17, "magnetic_order": "none"}, "notes_on_the_results": {"notes": ["The gap with spin–orbit coupling is HSE06's, less the 0.10 eV that the coupling takes from the gap in r²SCAN on this structure.", "The remaining notes are on the crystal's structure and ground state.", "The crystal's relaxation began in space group C2/m with 12 atoms in the primitive cell, and ended within 0.03 Å of the higher symmetry of space group Immm."]}, "run_times": {"this_property": ["HSE06 single point with band energies (12 atoms, 54 k-points, bands at 2 k-points): 68 s on 32 vCPUs (Intel Xeon).", "r²SCAN single point, 2 runs (12 atoms): 9 s (24 k-points) and 40 s (120 k-points) on 4 vCPUs (Intel Xeon).", "r²SCAN single point with band energies (12 atoms, 24 k-points, bands at 69 k-points): 7 s on 16 vCPUs (Intel Xeon).", "r²SCAN single point with band energies (12 atoms, 24 k-points, bands at 21 k-points): 16 s on 4 vCPUs (Intel Xeon).", "r²SCAN+SOC single point with band energies (12 atoms, 24 k-points, with a search for the band edges over many further k-points): 26 s on 16 vCPUs (Intel Xeon).", "Together these used 49 vCPU-minutes.", "Of these, the runs added for a study of the band edges with spin–orbit coupling (methods run: r²SCAN, r²SCAN+SOC) used 13 vCPU-minutes.", "A calculation may also rest on runs that weren't added for it."]}}